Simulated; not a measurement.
{"formula": "RbKMg2Bi2", "space_group": "P4mm", "property": "effective masses", "method": {"name": "r²SCAN+rVV10 without spin–orbit coupling or phonons, as the bare bands' conductivity masses, averaged over each edge's carriers at 300 K", "program": "The DFT code and BoltzTraP2 26.3.1", "known_error": "In our tests on two lead chalcogenides, of whose gaps spin–orbit coupling takes much, masses without it were about four times the measured ones or more."}, "notes": ["A carrier's mass is the harmonic mean over directions.", "The distance to the next band is the least at one k-point, among the states within 0.1 eV of the edge.", "Spin–orbit coupling splits a degenerate valence top, and can make the holes' density-of-states mass lighter.", "The remaining notes are on the crystal's structure and ground state.", "The ground state's two gaps alone don't show whether spin–orbit coupling has inverted the bands.", "Without spin–orbit coupling, the gap in r²SCAN+rVV10 of a compound of Pb, Bi or Po can be far wider than the real one, as it is in PbTe and Bi₂Te₃.", "With spin–orbit coupling a gap in r²SCAN+rVV10 is usually too narrow, unless the bands are inverted, so it needn't be nearer the real one than the gap without."], "caution": "Some of these results are doubtful; see the notes after them.", "values": {"electron_mass_mₑ": 0.11, "electron_masses_by_direction_mₑ": {"in the ab plane": 0.099, "along c": 0.12}, "electron_density_of_states_mass_mₑ": 0.1, "effective_density_of_conduction_states_at_300_K_per_cm3": 8.1e+17, "conduction_bottom_at": "Γ", "distance_to_the_next_conduction_band_eV": 0.51, "hole_mass_mₑ": 0.54, "hole_masses_by_direction_mₑ": {"in the ab plane": 0.36, "along c": 14}, "hole_density_of_states_mass_mₑ": 2.3, "effective_density_of_valence_states_at_300_K_per_cm3": 9e+19, "valence_top_at": "Z", "distance_to_the_next_valence_band_eV": 0.0}, "structure": {"cell": {"a": 4.909, "c": 8.512}, "sites": [["Rb", "1a", 0, 0, 0], ["K", "1b", 0.5, 0.5, 0.2996], ["Mg", "2c", 0.5, 0, 0.6439], ["Bi", "1a", 0, 0, 0.4426], ["Bi", "1b", 0.5, 0.5, 0.8436]], "relaxed_in": "r²SCAN+rVV10", "starting_structure": "a calculated one from the Open Quantum Materials Database"}, "ground_state": {"method": "r²SCAN+rVV10", "program": "dft", "energy_above_hull_meV_per_atom": 3, "magnetic_order": "none"}, "notes_on_the_results": {"notes": ["Spin–orbit coupling, which is left out, takes much of HSE06's gap, so the real masses may be far from these, and even several times lighter.", "Two bands meet at the valence top, to within 5 meV.", "Spin–orbit coupling may invert these bands, which would make these masses false."]}, "run_times": {"this_property": ["r²SCAN+rVV10 single point with band energies, 3 runs (6 atoms, 128 k-points): from 9 s (bands at 1 k-point) to 44 s (bands at 113 k-points) on 4 vCPUs (Intel Xeon), summing to 80 s.", "r²SCAN+rVV10 single point with band energies, 4 runs (6 atoms, 128 k-points): from 8 s (bands at 246 k-points) to 23 s (bands at 320 k-points) on 16 vCPUs (Intel Xeon), summing to 64 s.", "BoltzTraP2, band interpolation and Boltzmann transport (6 atoms, 3 bands, 615 irreducible k-points): 20 s on 4 vCPUs (AMD EPYC).", "Together these used 24 vCPU-minutes."]}}